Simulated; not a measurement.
{"formula": "SrIr3Zn2", "space_group": "P6/mmm", "property": "Mössbauer parameters", "of": {"nucleus": "193Ir"}, "method": {"name": "r²SCAN", "program": "dft", "known_error": "These runs use the DFT code's usual PAW data, as the ground state did."}, "notes": ["The hyperfine field rests on the calculated magnetic order, leaves out its orbital and dipolar parts, which can be as large, and isn't given as a value. It has hardly been tested at this nucleus, and may be several times off.", "Spin–orbit coupling is left out, which can move the gradients at and beside Ir. In our tests it moved some heavy elements' by next to nothing, and Bi's in Bi₂Se₃ by over half.", "The gradients are those of the magnetic state, whose order, uneven filling of the orbitals or slight distortion can give a site a gradient or an asymmetry that the structure's symmetry forbids."], "caution": "The crystal's structure or ground state is in some doubt; see the notes after the results.", "structure": {"cell": {"a": 5.449, "c": 4.073}, "sites": [["Sr", "1a", 0, 0, 0], ["Ir", "3g", 0.5, 0, 0.5], ["Zn", "2c", "1/3", "2/3", 0]], "relaxed_in": "r²SCAN", "starting_structure": "a calculated one from the Alexandria database"}, "values": {"sites": {"Ir": {"isomer_shift_mm_per_s": 0.46, "quadrupole_splitting_mm_per_s": -3.66, "Vzz_1e21_V_per_m2": -23.5, "asymmetry": 0.26, "Vzz_axis": "at right angles to c", "contact_hyperfine_field_T": null}}}, "ground_state": {"method": "r²SCAN", "program": "dft", "energy_above_hull_meV_per_atom": 31, "magnetic_order": "ferromagnetic"}, "notes_on_the_results": {"notes": ["The parameters are for atoms at rest. Velocities are for the γ ray of 73 keV. The splitting has the sign of eQVzz, for the ground level's tabulated quadrupole moment Q of +751 mb (Stone, IAEA, INDC(NDS)-0833, 2021).", "At Ir the calculation gives a contact hyperfine field of −14.1 T, counted as positive along the crystal's net spin moment.", "By Löwdin's projections in the DFT code, Ir's d orbitals hold 8.22 electrons, and dxy + dx²−y² − (dxz + dyz)/2 − dz² is +0.36, with z along the axis of Vzz. These counts move charge from anions to cations, so they compare only between sites with like neighbours, and to about 0.03 electron. A positive imbalance makes Vzz more positive, but uneven p orbitals, which aren't counted, often outweigh it.", "The isomer shift is against Ir metal, from the density at the nucleus by a straight line that is fitted to the measured shifts of 7 sites. So few sites make the known error itself unsure, and five of them are complex ions, which we calculated in salts of our own choice.", "The remaining notes are on the crystal's structure and ground state.", "DFT often gives a metal weak moments that the real one lacks, so this one's may not be real.", "The moments vanish in a run with spin–orbit coupling, so the magnetic order that is given may exist only without it."]}, "run_times": {"this_property": ["r²SCAN single point with electric field gradients (6 atoms, 4,500 k-points, spin-polarised): 4.1 min on 4 vCPUs (Intel Xeon).", "r²SCAN single point with electric field gradients on a coarser k-mesh as a check (6 atoms, 2,304 k-points, spin-polarised): 2.6 min on 4 vCPUs (Intel Xeon).", "r²SCAN single point (6 atoms, 972 k-points, spin-polarised): 50 s on 4 vCPUs (AMD EPYC).", "Together these used 30 vCPU-minutes."]}}